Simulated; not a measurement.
{"formula": "Rb2WCl6", "space_group": "C2/m", "property": "relaxed structure and formation energy", "method": {"name": "r²SCAN+U+rVV10 (U = 3 eV on W)", "program": "dft", "known_error": "On oxides and halides with a U in our tests, it missed measured formation enthalpies by 0.03 eV per atom and volumes by 2% on average. Its competing phases and elements may have used one too. Put on one zero, their energies agreed within 0.13 meV per atom in nine of ten, but about one magnetic run in fifty ended in another state."}, "notes": ["A learned potential took the relaxation's first steps, and DFT finished it. No distortion of lower symmetry was looked for, except any that an order of spins or orbitals brings, so the crystal may be unstable against one.", "The values with spin–orbit coupling rest on a further run, with no atom moved and the spins started along c. All the others leave it out.", "The hull is built from a list of measured and predicted phases of these elements, in the same method. Most of those were relaxed by a learned potential and then loosely by DFT, which in a few left the potential's cell as it was.", "The energies of the metals with a U, and of O₂, F₂ and Cl₂, each have a shift that is fitted to measured formation enthalpies.", "A label such as Cl1 counts that element's sites, in the structure's order.", "The formation energy is relative to bcc Rb, W's fitted energy and Cl₂'s fitted energy.", "Our list of phases has no other structure of this formula, so none was compared.", "Its gap is called direct or indirect in the zone of the magnetic cell, which is twice as large as the crystal's primitive cell and folds its bands.", "The formation energy isn't corrected for spin–orbit coupling.", "The magnetic orders were compared without spin–orbit coupling, which is strong on W, and can change which is lowest.", "r²SCAN+U+rVV10 can choose the wrong magnetic order, or give one to a crystal that really has none.", "With a U, an order of the d orbitals can distort a crystal far more than it really does."], "caution": "Some of these results are doubtful; see the notes after them.", "values": {"formation_energy_eV_per_atom": -1.689, "energy_above_hull_meV_per_atom": 0, "band_gap_eV": 1.64, "gap_is_direct": false, "least_direct_gap_eV": 1.77, "density_g_per_cm3": 3.85, "volume_Å3_per_atom": 27.18, "magnetic_order": "antiferromagnetic", "kind_of_order_is_decided_in_this_method": true, "net_moment_μB_per_formula_unit": 0.0, "band_gap_with_spin_orbit_eV": 1.66, "dimensions_of_bonding": 3, "is_polar": false, "nearest_neighbours_Å": {"W–Cl": 2.39, "Rb–Cl": 3.49}, "neighbours": {"Rb": "12 Cl at 3.49 to 3.53 Å [RbCl₁₂ cuboctahedron]", "W": "6 Cl (4 at 2.39 and 2 at 2.41 Å) [WCl₆ octahedron]", "Cl1": "1 W at 2.41 Å and 4 Rb (2 at 3.49 and 2 at 3.50 Å)", "Cl2": "1 W at 2.39 Å and 4 Rb (2 at 3.51 and 2 at 3.53 Å)"}, "lowest_mixture_of_other_formulas": [{"formula": "RbWCl6", "space_group": "C2/c", "share_of_atoms": 0.444, "formation_energy_eV_per_atom": -1.35, "structure_is_from": "the Materials Project"}, {"formula": "Rb3W2Cl9", "space_group": "R3m", "share_of_atoms": 0.389, "formation_energy_eV_per_atom": -1.639, "structure_is_from": "our own calculations"}, {"formula": "RbCl", "space_group": "Pm-3m", "share_of_atoms": 0.167, "formation_energy_eV_per_atom": -2.226, "structure_is_from": "the Materials Project"}], "energy_above_that_mixture_meV_per_atom": -81}, "measured": ["Measured at an unlisted temperature, in space group Fm-3m: a = 9.957 Å (Wang et al., Zeitschrift für Kristallographie - New Crystal Structures 217, 301, 2002; COD 8100738). The relaxed volume is 0.9% smaller. The relaxed crystal is less symmetric than the measured one: its cell's shape differs by strains of up to 1.0%, and its atoms are displaced by up to 0.05 Å.", "The measured highest Raman-active phonon that isn't an LO mode is 348 cm⁻¹, at room temperature, by Raman scattering, on a powder (Morgan et al., Chemistry of Materials, 2023).", "Measured on Rb2WCl6 (Fm-3m): formation enthalpy -1429 kJ/mol (single crystal, 298 K).", "Measured on Rb2WCl6 (Fm-3m): volume 27.42 Å³/atom (293 K, diffraction)."], "structure": {"cell": {"a": 12.179, "b": 6.978, "c": 6.996, "beta": 124.64}, "sites": [["Rb", "4i", 0.2501, 0, 0.7505], ["W", "2a", 0, 0, 0], ["Cl", "4i", 0.2401, 0, 0.2405], ["Cl", "8j", 0.0001, 0.242, 0.2423]], "relaxed_in": "r²SCAN+U+rVV10 (U = 3 eV on W)", "before_relaxation": {"source": "a measured one from the Crystallography Open Database", "space_group": "Fm-3m", "cell": {"a": 9.957}, "sites": [["Rb", "8c", 0.25, 0.25, 0.25], ["W", "4a", 0, 0, 0], ["Cl", "24e", 0.237, 0, 0]]}}, "notes_on_the_results": {"notes": ["The crystal's structure is within 0.1 Å of space group Fm-3m.", "The crystal's relaxation began in space group Fm-3m with 9 atoms in the primitive cell, and didn't keep that symmetry.", "The RbCl in the mixture lies 5 meV per atom below its usual form, which is in space group Fm-3m (COD 9009736).", "The spins lie 7.0 Å or more apart and hardly couple, so they would be paramagnetic at all but the lowest temperatures.", "Occupations of the d shells' natural orbitals, out of 1 for each spin, with U = 3 eV on W: W, majority 0.99, 0.98, 0.41, 0.40, 0.24 and minority 0.37, 0.36, 0.18, 0.15 × 2.", "The electrons with a U may settle in several states, and this is the lowest that a search found in this cell. The orbitals with a U have less symmetry than the starting structure, and the atoms were free to follow.", "The gap in r²SCAN+U+rVV10 may be too narrow, but a U on Mo or W can also open a gap in a crystal that is really a metal."]}, "run_times": {"relaxation_and_ground_state": ["r²SCAN+U+rVV10 single point, 3 runs (9 atoms): from 5 s (50 k-points, light settings) to 20 s (4×4×4 k-mesh, spin-polarised) on 4 vCPUs (AMD EPYC), summing to 42 s.", "r²SCAN+U+rVV10 search for the lowest filling of the orbitals, 3 runs (spin-polarised, light settings): from 26 s (18 atoms, 8 k-points) to 69 s (9 atoms, 2×2×2 k-mesh) on 4 vCPUs (AMD EPYC), summing to 2.4 min.", "r²SCAN+U+rVV10 single point, 14 runs (spin-polarised): from 7 s (9 atoms, 50 k-points, light settings) to 16 s (18 atoms, 18 k-points) on 4 vCPUs (AMD EPYC), summing to 2.6 min.", "r²SCAN+U+rVV10 single point, 2 runs (18 atoms, 32 k-points, spin-polarised, light settings): 8 to 10 s each on 16 vCPUs (AMD EPYC).", "r²SCAN+U+rVV10 relaxation (9 atoms, 4×4×4 k-mesh, spin-polarised, 4 steps): 12 s on 4 vCPUs (AMD EPYC).", "r²SCAN+U+rVV10 relaxation, 5 runs (spin-polarised): from 6 s (9 atoms, 6×6×6 k-mesh, 2 steps) to 52 s (18 atoms, 108 k-points, 7 steps) on 16 vCPUs, summing to 95 s.", "r²SCAN+U+rVV10 single point with band energies, 2 runs (18 atoms, 108 k-points, spin-polarised): 24 s (bands at 33 k-points) and 32 s (bands at 64 k-points) on 16 vCPUs (AMD EPYC).", "r²SCAN+U+rVV10+SOC single point with band energies (18 atoms, 18 k-points, bands at 14 k-points): 2.9 min on 16 vCPUs (AMD EPYC).", "Together these used 1.9 vCPU-hours."]}}